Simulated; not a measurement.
{"formula": "MoFe2Pt", "space_group": "I-4m2", "property": "magnetocrystalline anisotropy and orbital moments", "method": {"name": "r²SCAN with spin–orbit coupling, in the projected form, by second variation, summed by tetrahedra", "program": "dft", "known_error": "On 20 ferromagnetic metals in our tests, given their measured structures and orders, it had the measured easy direction for 16 and the anisotropy constant within a factor of two for 10, but another order can reverse its sign. r²SCAN has no unique form for spins that can tilt. On 60 random magnets with small cells, in the DFT code but with smearing, older PAW data and coarser k-meshes, the spin–orbit part in its multicollinear form, which we trust less, differed from the projected form's by a median of 21%, and had the other sign for 6. In the projected form, second variation came within 10% of self-consistent runs for 56 of the 58 of those that had both."}, "notes": ["The anisotropy field is 2K/M, the magnetic hardness is √(K/μ₀M²), and the bound on the energy product is for a coercivity as large as that field.", "With so heavy an element, second variation can be a third off a self-consistent result.", "The anisotropy is for 0 K, and includes the dipolar energy. We haven't tested the orbital moments against measurements.", "An element's sites are numbered as they come in the structure.", "The remaining notes are on the crystal's structure and ground state.", "r²SCAN puts the magnetic metals Cr, Fe and Co too low in energy beside many of their compounds, so one that has been made can seem unstable, most of all where that element is among its competing phases.", "r²SCAN can give a metal moments that are too large, or that the real one lacks, and can choose the wrong order."], "values": {"anisotropy_constant_MJ_per_m3": 2.24, "anisotropy_energy_meV_per_magnetic_atom": 0.38, "easy_axis": "c", "direction_is_clear_of_the_k_point_error": true, "anisotropy_field_T": 6.8, "magnetic_hardness_parameter": 2.02, "bound_on_the_energy_product_kJ_per_m3": 138, "spin_magnetisation_T": 0.83, "orbital_moments_μB": {"spins along c": {"Mo": 0.02, "Fe1": 0.062, "Fe2": 0.058, "Pt": -0.008}, "spins along a": {"Mo": 0.01, "Fe1": 0.06, "Fe2": 0.056, "Pt": 0.009}}}, "structure": {"cell": {"a": 3.734, "c": 7.794}, "sites": [["Mo", "2a", 0, 0, 0], ["Fe", "2b", 0, 0, 0.5], ["Fe", "2c", 0, 0.5, 0.25], ["Pt", "2d", 0, 0.5, 0.75]], "relaxed_in": "r²SCAN", "starting_structure": "a calculated one from the Alexandria database"}, "ground_state": {"method": "r²SCAN", "program": "dft", "energy_above_hull_meV_per_atom": 154, "magnetic_order": "ferrimagnetic"}, "notes_on_the_results": {"notes": ["Spin–orbit coupling is added to the collinear state by second variation. In r²SCAN the spin moments within atomic spheres are Mo −0.88, Fe1 2.77, Fe2 2.44, Pt −0.04 μB. The magnetic atoms are taken to be those of Fe1 and Fe2.", "The easy axis is c. Spins at right angles to it, along a, cost 0.380 meV per magnetic atom more, so K = 2.24 MJ/m³, to within about 0.11 from the k-points and how they are summed.", "In meV per magnetic atom, the energy along a less that along c is made of +0.328 from spin–orbit coupling in second variation with smearing, +0.028 from removing the smearing and +0.025 from the dipolar fields between the atoms (without a sample's shape). Half the change in each element's spin–orbit energy is Mo +0.160, Fe +0.073, Pt +0.075. That splits what two elements cause together equally between them, and would add up to the first part if second order were exact.", "Orbital moments are means over a site's atoms, projected on orthogonalised (Löwdin) atomic orbitals, in second variation, and positive where parallel to the atom's spin.", "The dipolar part is summed over the spin density of the run without spin–orbit coupling. It leaves out each atom's field on itself, taking an atom to be all the points that lie nearest to it. With touching spheres as the atoms, it would be +0.024 meV per magnetic atom, in place of +0.025.", "In its projected form, r²SCAN sees the spin density only along the direction that is being tested, so a tilt of the spins away from that direction has no exchange field.", "The finest k-mesh has 23,328 points. The directions' energies are summed on it by tetrahedra, which have no smearing but converge more slowly with the k-mesh. The density, the spin and orbital moments and the elements' shares have a Gaussian smearing of 0.1 eV. The PAW data and the cutoff, of 627 eV, are the defaults of the DFT code."]}, "run_times": {"this_property": ["r²SCAN single point (4 atoms, 864 k-points, spin-polarised): 18 s on 4 vCPUs (Intel Xeon).", "NumPy and SciPy, dipolar sum over the spin density: 1 s on 4 vCPUs (Intel Xeon).", "r²SCAN single point with force-theorem magnetic anisotropy, continued from the converged state, 2 runs (4 atoms, 864 k-points, spin-polarised): 2.0 min (6,912-point k-mesh for the non-self-consistent bands) and 4.5 min (23,328-point k-mesh for the non-self-consistent bands) on 4 vCPUs (Intel Xeon).", "Together these used 28 vCPU-minutes."]}}